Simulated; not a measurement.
{"material": "Fm-3m Ir₂P(110) on R-3c Ti₂O₃(01-12)", "family": "joints between two conductors", "design": {"substrate": "Ti2O3", "film": "Ir2P", "fit": 1}, "method": "One abrupt interface between two stoichiometric slabs in vacuum, at 0 K, with the film strained to the substrate. Indices are on the axes of each space group's standard setting. Each crystal was relaxed beforehand in r²SCAN+rVV10 in VASP. The learned potential PET-MAD ranked its faces and endings, and with D3 chose the arrangement, and but for magnetic metals and some other magnets set the film's thinning and inner displacements and each slab's far face, which DFT holds as they are. r²SCAN+rVV10 in our DFT code (PAW, 480 eV, dipole correction) relaxed up to 6 Å on each side of the interface, and the same atoms of each slab alone, for up to three pairs of endings. The values are those of the pair with the highest work of separation less the cost of its two cuts, which is the potential's less what the bare slabs gain in DFT.", "check_against_measurements": {"summary": "The works were compared with published values for 30 pairs. The 6 pairs of solid elements, whose values rest on estimated surface energies, were 0.27 J/m² off (root mean square), but the 24 of a metal on a carbide, nitride or boride, mostly measured as liquid drops and then raised by 28% (the median by which the solid metals' calculated surface energies exceed their liquids' measured surface tensions), were 1.3 J/m² too high on average, and their differences hardly beat predicting none (1.15 against 1.26 J/m²). The work functions of 41 faces, nearly all of elements, were 0.31 eV off, and 0.11 eV too low on average. Works between other compounds, and the distance, are unchecked. About a fifth of the library was added after this comparison: most of its magnets, ordered alloys and semimetals, every crystal of over 24 atoms, and those with Pr, Nd or a noble gas.", "properties": {"work of separation": {"bar": "missed, with an error in a change of 1.18 J/m², against a bar of 0.45 and 1.44 for predicting no change", "least_change_taken_as_resolved": "1.45 J/m²"}, "contact potential": {"bar": "missed, with an error in a change of 0.41 eV, against a bar of 0.30 and 0.82 for predicting no change", "least_change_taken_as_resolved": "0.45 eV"}}}, "warnings": ["Nothing tests how far the two crystals would react in time, or whether this interface could be grown. Other faces, endings or oxygen contents can give very different values."], "substrate": {"formula": "Ti2O3", "space_group": "R-3c", "lattice_lengths_A": [5.09, 5.09, 13.769], "face": "(01-12)", "cells_in_the_ending": 1, "outer_planes_before_relaxing": "O₂, Ti₂ at 0.5 Å, O₂ at 1.2 Å, Ti₂ at 1.9 Å", "on_the_relaxed_bare_face": "each element's outermost atom lies at a depth of 0.0 Å for O and 0.5 Å for Ti", "bare_work_function_eV": 2.92}, "film": {"formula": "Ir2P", "space_group": "Fm-3m", "lattice_lengths_A": [5.531, 5.531, 5.531], "face": "(110)", "cells_in_the_ending": 1, "outer_planes_before_relaxing": "Ir₂P, Ir₂P at 2.0 Å", "on_the_relaxed_bare_face": "each element's outermost atom lies at a depth of 0.0 Å for P and 0.0 Å for Ir", "note": "The lattice lengths are the unstrained crystal's, and the bare levels the strained film's.", "bare_work_function_eV": 5.15}, "fit": "4 cells of Ir₂P(110) on 3 of Ti₂O₃(01-12), with [001] along [01-1-1], in 83.2 Å² and 192 atoms; the film is strained by −1.5% and −2.4% in the plane and +2.3% along its normal", "values": {"work_of_separation_J_per_m2": 2.13, "shortest_distance_across_A": 2.15, "contact_potential_eV": 2.23}, "standard_errors": {}, "definitions": {"work_of_separation_J_per_m2": "The energy to part the interface into two relaxed slabs, with the film still strained.", "shortest_distance_across_A": "The shortest distance between an atom of the substrate and one of the film.", "contact_potential_eV": "The film's work function less the substrate's, on the bare faces that join."}, "search": ["the learned potential PET-MAD, with D3's dispersion, relaxed 32 placings, and has a work of separation of 2.41 J/m² for this one", "Ti₂O₃ ends, before relaxing and in one cell of its face, in O₂, Ti₂ at 0.5 Å, O₂ at 1.2 Å, Ti₂ at 1.9 Å", "Ir₂P ends, before relaxing and in one cell of its face, in Ir₂P, Ir₂P at 2.0 Å"], "other_endings": [], "bonding": "shortest distance across 2.15 Å (Ir–O, the film's atom first); contacts within 1.17 times their covalent radii and 0.7 Å of both atoms' shortest: Ir–O 1.2 per nm² at 2.15 Å, P–Ti 3.6 per nm² at 2.39–2.81 Å, Ir–Ti 12.0 per nm² at 2.51–2.89 Å", "structure": {"cell_A": [[0.0, 5.45, 0.0], [-15.27, 0.0, 0.0], [0.0, 0.0, 40.32]], "symbols": "O O Ti Ti O O Ti Ti O O O O Ti Ti O O Ti Ti O O O O Ti Ti O O Ti Ti O O O O Ti Ti O O Ti Ti O O O O Ti Ti O O Ti Ti O O O O Ti Ti O O Ti Ti O O O O Ti Ti O O Ti Ti O O O O Ti Ti O O Ti Ti O O O O Ti Ti O O Ti Ti O O O O Ti Ti O O Ti Ti O O O O Ti Ti O O Ti Ti O O O O Ti Ti O O Ti Ti O O Ir Ir P Ir Ir P Ir Ir P Ir Ir P Ir Ir P Ir Ir P Ir Ir P Ir Ir P Ir Ir P Ir Ir P Ir Ir P Ir Ir P Ir Ir P Ir Ir P Ir Ir P Ir Ir P Ir Ir P Ir Ir P Ir Ir P Ir Ir P Ir Ir P Ir Ir P Ir Ir P Ir Ir P", "substrate_atoms": 120, "positions_from_the_learned_potential_A": [[-6.8, 0.83, 7.37], [-5.92, 3.56, 7.36], [-10.38, 5.26, 7.93], [-7.44, 2.54, 7.93], [-8.61, 4.1, 8.42], [-9.2, 1.38, 8.41], [-7.62, 0.23, 9.15], [-5.11, 2.96, 9.14], [-5.89, 4.77, 9.73], [-6.84, 2.05, 9.73], [-9.38, 2.86, 11.05], [-8.43, 0.14, 11.05], [-7.66, 1.97, 11.55], [-5.06, 4.69, 11.55], [-6.03, 0.87, 12.23], [-6.69, 3.59, 12.23], [-10.18, 2.5, 12.93], [-7.64, 5.22, 12.93], [-8.44, 1.62, 13.4], [-9.38, 4.34, 13.4], [-6.83, 5.22, 14.77], [-5.89, 2.5, 14.77], [-5.09, 4.34, 15.24], [-7.64, 1.62, 15.24], [-8.56, 3.27, 15.88], [-9.23, 0.5, 15.94], [-7.61, 4.88, 16.68], [-5.1, 2.14, 16.64], [-5.88, 3.97, 17.16], [-6.83, 1.26, 17.17], [-9.24, 2.19, 18.3], [-8.42, 4.89, 18.53], [-7.71, 1.33, 19.06], [-10.15, 4.01, 18.95], [-6.1, 0.12, 19.81], [-6.57, 2.81, 19.82], [-10.52, 1.7, 21.0], [-7.7, 4.4, 20.62], [-8.67, 0.75, 20.73], [-9.37, 3.37, 20.54], [-1.71, 0.83, 7.37], [-0.83, 3.56, 7.36], [-5.29, 5.26, 7.93], [-2.35, 2.54, 7.93], [-3.52, 4.1, 8.42], [-4.11, 1.38, 8.41], [-2.53, 0.23, 9.15], [-0.02, 2.96, 9.14], [-0.8, 4.77, 9.73], [-1.75, 2.05, 9.73], [-4.29, 2.86, 11.05], [-3.34, 0.14, 11.05], [-2.57, 1.97, 11.55], [-15.24, 4.69, 11.55], [-0.94, 0.87, 12.23], [-1.6, 3.59, 12.23], [-5.09, 2.5, 12.93], [-2.54, 5.22, 12.93], [-3.35, 1.62, 13.4], [-4.29, 4.34, 13.4], [-1.74, 5.22, 14.77], [-0.8, 2.5, 14.77], [-0.0, 4.34, 15.24], [-2.54, 1.62, 15.24], [-3.49, 3.24, 15.88], [-4.16, 0.53, 15.87], [-2.58, 4.85, 16.62], [-15.26, 2.12, 16.58], [-0.82, 3.95, 17.1], [-1.73, 1.22, 17.1], [-4.19, 2.22, 18.35], [-3.45, 4.95, 18.31], [-2.58, 1.36, 18.89], [-5.01, 4.06, 19.01], [-1.01, 0.1, 19.64], [-1.48, 2.82, 19.68], [-5.0, 1.66, 20.86], [-2.35, 4.43, 20.79], [-3.35, 0.75, 20.5], [-4.07, 3.46, 20.55], [-11.89, 0.83, 7.37], [-11.01, 3.56, 7.36], [-0.2, 5.26, 7.93], [-12.53, 2.54, 7.93], [-13.7, 4.1, 8.42], [-14.29, 1.38, 8.41], [-12.71, 0.23, 9.15], [-10.2, 2.96, 9.14], [-10.98, 4.77, 9.73], [-11.93, 2.05, 9.73], [-14.47, 2.86, 11.05], [-13.52, 0.14, 11.05], [-12.75, 1.97, 11.55], [-10.15, 4.69, 11.55], [-11.12, 0.87, 12.23], [-11.78, 3.59, 12.23], [0.0, 2.5, 12.93], [-12.73, 5.22, 12.93], [-13.53, 1.62, 13.4], [-14.47, 4.34, 13.4], [-11.92, 5.22, 14.77], [-10.98, 2.5, 14.77], [-10.18, 4.34, 15.24], [-12.73, 1.62, 15.24], [-13.66, 3.25, 15.86], [-14.32, 0.51, 15.88], [-12.72, 4.84, 16.6], [-10.14, 2.13, 16.63], [-10.98, 3.95, 17.12], [-11.9, 1.23, 17.09], [-14.37, 2.21, 18.27], [-13.58, 4.92, 18.33], [-12.83, 1.33, 18.9], [-15.21, 4.06, 18.91], [-11.23, 0.1, 19.7], [-11.72, 2.8, 19.65], [-0.08, 1.69, 20.82], [-12.66, 4.4, 20.67], [-13.65, 0.8, 20.5], [-14.34, 3.48, 20.45], [-2.54, 3.26, 32.94], [-13.99, 0.47, 32.94], [-0.63, 1.87, 32.96], [-0.63, 0.51, 30.97], [-0.63, 3.22, 30.97], [-13.99, 4.59, 31.0], [-13.99, 3.23, 28.99], [-2.54, 0.49, 28.99], [-0.63, 1.86, 28.97], [-0.62, 0.51, 26.99], [-0.62, 3.21, 26.98], [-13.98, 4.59, 27.0], [-13.97, 3.22, 24.99], [-13.96, 0.5, 24.99], [-0.61, 1.85, 24.93], [-0.61, 0.46, 22.92], [-0.64, 3.18, 22.96], [-13.99, 4.58, 23.09], [-6.35, 3.26, 32.94], [-2.54, 0.47, 32.94], [-4.45, 1.87, 32.96], [-4.44, 0.51, 30.97], [-4.44, 3.22, 30.97], [-2.53, 4.59, 31.0], [-2.54, 3.23, 28.99], [-6.35, 0.49, 28.99], [-4.44, 1.86, 28.97], [-4.47, 0.51, 26.98], [-4.45, 3.22, 26.99], [-2.53, 4.59, 27.02], [-2.54, 3.2, 25.04], [-2.54, 0.5, 25.03], [-4.47, 1.86, 24.98], [-4.51, 0.44, 23.04], [-4.51, 3.15, 23.01], [-2.54, 4.56, 23.16], [-10.17, 3.26, 32.94], [-6.35, 0.47, 32.94], [-8.26, 1.87, 32.96], [-8.26, 0.51, 30.97], [-8.26, 3.22, 30.97], [-6.35, 4.59, 31.0], [-6.35, 3.23, 28.99], [-10.17, 0.49, 28.99], [-8.26, 1.86, 28.97], [-8.26, 0.51, 27.0], [-8.25, 3.22, 27.0], [-6.36, 4.59, 27.01], [-6.36, 3.23, 25.02], [-6.42, 0.49, 24.98], [-8.26, 1.88, 24.99], [-8.28, 0.61, 22.84], [-8.26, 3.29, 23.04], [-6.37, 4.57, 22.98], [-13.99, 3.26, 32.94], [-10.17, 0.47, 32.94], [-12.08, 1.87, 32.96], [-12.08, 0.51, 30.97], [-12.08, 3.22, 30.97], [-10.17, 4.59, 31.0], [-10.17, 3.23, 28.99], [-13.99, 0.49, 28.99], [-12.08, 1.86, 28.97], [-12.07, 0.51, 26.98], [-12.09, 3.22, 27.0], [-10.17, 4.59, 27.03], [-10.17, 3.23, 25.04], [-10.14, 0.52, 25.03], [-12.08, 1.88, 24.96], [-11.94, 0.56, 22.9], [-11.98, 3.28, 22.88], [-10.14, 4.62, 23.15]], "relaxed_positions_A": [[-6.8, 0.83, 7.37], [-5.92, 3.56, 7.36], [-10.38, 5.26, 7.93], [-7.44, 2.54, 7.93], [-8.61, 4.1, 8.42], [-9.2, 1.38, 8.41], [-7.62, 0.23, 9.15], [-5.11, 2.96, 9.14], [-5.89, 4.77, 9.73], [-6.84, 2.05, 9.73], [-9.38, 2.86, 11.05], [-8.43, 0.14, 11.05], [-7.66, 1.97, 11.55], [-5.06, 4.69, 11.55], [-6.03, 0.87, 12.23], [-6.69, 3.59, 12.23], [-10.18, 2.5, 12.93], [-7.64, 5.22, 12.93], [-8.44, 1.62, 13.4], [-9.38, 4.34, 13.4], [-6.83, 5.22, 14.77], [-5.89, 2.5, 14.77], [-5.09, 4.34, 15.24], [-7.64, 1.62, 15.24], [-8.57, 3.26, 15.89], [-9.23, 0.51, 15.94], [-7.62, 4.87, 16.68], [-5.11, 2.13, 16.65], [-5.89, 3.97, 17.15], [-6.84, 1.26, 17.14], [-9.28, 2.2, 18.32], [-8.41, 4.9, 18.53], [-7.67, 1.34, 19.05], [-10.13, 4.06, 18.98], [-6.07, 0.14, 19.78], [-6.58, 2.84, 19.79], [-10.55, 1.73, 20.94], [-7.74, 4.49, 20.56], [-8.74, 0.85, 20.7], [-9.4, 3.42, 20.56], [-1.71, 0.83, 7.37], [-0.83, 3.56, 7.36], [-5.29, 5.26, 7.93], [-2.35, 2.54, 7.93], [-3.52, 4.1, 8.42], [-4.11, 1.38, 8.41], [-2.53, 0.23, 9.15], [-0.02, 2.96, 9.14], [-0.8, 4.77, 9.73], [-1.75, 2.05, 9.73], [-4.29, 2.86, 11.05], [-3.34, 0.14, 11.05], [-2.57, 1.97, 11.55], [-15.24, 4.69, 11.55], [-0.94, 0.87, 12.23], [-1.6, 3.59, 12.23], [-5.09, 2.5, 12.93], [-2.54, 5.22, 12.93], [-3.35, 1.62, 13.4], [-4.29, 4.34, 13.4], [-1.74, 5.22, 14.77], [-0.8, 2.5, 14.77], [0.0, 4.34, 15.24], [-2.54, 1.62, 15.24], [-3.5, 3.24, 15.9], [-4.15, 0.52, 15.91], [-2.56, 4.84, 16.64], [-15.28, 2.11, 16.6], [-0.82, 3.94, 17.11], [-1.74, 1.21, 17.1], [-4.21, 2.18, 18.35], [-3.41, 4.91, 18.36], [-2.6, 1.36, 18.92], [-5.06, 4.09, 19.02], [-1.02, 0.09, 19.68], [-1.5, 2.81, 19.7], [-5.03, 1.68, 20.88], [-2.39, 4.42, 20.74], [-3.37, 0.76, 20.53], [-4.1, 3.45, 20.54], [-11.89, 0.83, 7.37], [-11.01, 3.56, 7.36], [-0.2, 5.26, 7.93], [-12.53, 2.54, 7.93], [-13.7, 4.1, 8.42], [-14.29, 1.38, 8.41], [-12.71, 0.23, 9.15], [-10.2, 2.96, 9.14], [-10.98, 4.77, 9.73], [-11.93, 2.05, 9.73], [-14.47, 2.86, 11.05], [-13.52, 0.14, 11.05], [-12.75, 1.97, 11.55], [-10.15, 4.69, 11.55], [-11.12, 0.87, 12.23], [-11.78, 3.59, 12.23], [0.0, 2.5, 12.93], [-12.73, 5.22, 12.93], [-13.53, 1.62, 13.4], [-14.47, 4.34, 13.4], [-11.92, 5.22, 14.77], [-10.98, 2.5, 14.77], [-10.18, 4.34, 15.24], [-12.73, 1.62, 15.24], [-13.67, 3.24, 15.89], [-14.32, 0.51, 15.9], [-12.7, 4.84, 16.61], [-10.16, 2.12, 16.66], [-10.98, 3.94, 17.11], [-11.91, 1.22, 17.1], [-14.42, 2.18, 18.3], [-13.56, 4.89, 18.36], [-12.83, 1.33, 18.93], [-15.2, 4.07, 18.92], [-11.24, 0.1, 19.7], [-11.73, 2.81, 19.64], [-0.1, 1.68, 20.81], [-12.65, 4.38, 20.67], [-13.66, 0.81, 20.52], [-14.35, 3.47, 20.47], [-2.5, 3.26, 32.96], [-13.95, 0.47, 32.96], [-0.59, 1.87, 32.98], [-0.59, 0.51, 30.99], [-0.59, 3.22, 30.99], [-13.95, 4.59, 31.02], [-13.95, 3.23, 29.01], [-2.5, 0.49, 29.01], [-0.59, 1.86, 28.99], [-0.59, 0.5, 26.99], [-0.58, 3.21, 26.99], [-13.96, 4.59, 26.99], [-13.91, 3.22, 24.96], [-13.91, 0.5, 24.98], [-0.57, 1.85, 24.95], [-0.56, 0.44, 22.94], [-0.59, 3.18, 22.95], [-13.91, 4.58, 23.09], [-6.32, 3.26, 32.96], [-2.5, 0.47, 32.96], [-4.41, 1.87, 32.98], [-4.41, 0.51, 30.99], [-4.41, 3.22, 30.99], [-2.5, 4.59, 31.02], [-2.5, 3.23, 29.01], [-6.32, 0.49, 29.01], [-4.41, 1.86, 28.99], [-4.43, 0.51, 26.98], [-4.41, 3.22, 27.01], [-2.5, 4.59, 27.0], [-2.51, 3.22, 25.0], [-2.5, 0.51, 24.99], [-4.43, 1.86, 24.99], [-4.51, 0.45, 23.02], [-4.48, 3.17, 22.99], [-2.5, 4.57, 23.12], [-10.14, 3.26, 32.96], [-6.32, 0.47, 32.96], [-8.23, 1.87, 32.98], [-8.23, 0.51, 30.99], [-8.23, 3.22, 30.99], [-6.32, 4.59, 31.02], [-6.32, 3.23, 29.01], [-10.14, 0.49, 29.01], [-8.23, 1.86, 28.99], [-8.23, 0.48, 27.02], [-8.21, 3.21, 27.02], [-6.31, 4.59, 27.0], [-6.31, 3.23, 25.02], [-6.41, 0.49, 24.95], [-8.23, 1.88, 25.06], [-8.22, 0.51, 22.76], [-8.25, 3.17, 23.08], [-6.37, 4.52, 23.01], [-13.95, 3.26, 32.96], [-10.14, 0.47, 32.96], [-12.05, 1.87, 32.98], [-12.04, 0.51, 30.99], [-12.04, 3.22, 30.99], [-10.13, 4.59, 31.02], [-10.14, 3.23, 29.01], [-13.95, 0.49, 29.01], [-12.04, 1.86, 28.99], [-12.03, 0.5, 27.0], [-12.07, 3.22, 27.02], [-10.14, 4.58, 27.04], [-10.16, 3.23, 25.06], [-10.1, 0.52, 25.0], [-12.03, 1.86, 25.02], [-11.9, 0.56, 22.88], [-11.92, 3.24, 22.83], [-10.11, 4.6, 23.15]], "largest_force_eV_per_A": 0.05}, "run_times": ["structure search with the learned potential PET-MAD and D3 (192 atoms): 370 s on 16 vCPUs (AMD EPYC).", "r²SCAN+rVV10 relaxation of a slab in our DFT code, 3 runs (72 to 192 atoms): 163 to 692 s each on 16 vCPUs (AMD EPYC).", "r²SCAN+rVV10 single point of a slab in our DFT code, 3 runs (72 to 192 atoms): 79 to 424 s each on 16 vCPUs (AMD EPYC, Intel Xeon)."]}